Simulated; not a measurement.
{"formula": "LiNH2", "space_group": "I-4", "property": "spin–orbit splittings at the band edges", "method": {"name": "r²SCAN with spin–orbit coupling", "program": "dft", "known_error": "In our tests on 11 semiconductors with no atom heavier than tellurium, r²SCAN's split-off energies were typically 5% under the measured ones (in Carrier and Wei, arXiv:cond-mat/0403409), while its gaps are usually too narrow, and its spin splittings have had only one test against measurement (Sakano et al., arXiv:1205.3005)."}, "notes": ["The bands, and so the gap, were made self-consistent with spin–orbit coupling, with no atom moved.", "Coordinates of k are in the reciprocal axes of the conventional cell.", "The remaining notes are on the crystal's structure and ground state.", "The gap in r²SCAN is typically 20 to 30% too narrow, by our tests."], "caution": "The crystal's structure or ground state is in some doubt; see the notes after the results.", "structure": {"cell": {"a": 4.942, "c": 10.257}, "sites": [["Li", "2a", 0, 0, 0], ["Li", "2c", 0, 0.5, 0.25], ["Li", "4e", 0, 0, 0.2435], ["N", "8g", 0.2309, 0.255, 0.1341], ["H", "8g", 0.0836, 0.3325, 0.6248], ["H", "8g", 0.1099, 0.7292, 0.4412]], "relaxed_in": "r²SCAN", "starting_structure": "a measured one, of the deuterated compound, from the Crystallography Open Database"}, "values": {"r²SCAN_gap_without_the_coupling_eV": 3.88, "r²SCAN_gap_with_the_coupling_eV": 3.88, "valence_top_at": "zone-boundary point k = (0.5, 0.5, 0)", "conduction_bottom_at": "Γ", "valence_spin_splitting_meV": 0, "valence_spin_splitting_coefficient_α_eV_Å": "under 0.05", "conduction_spin_splitting_meV": 0, "conduction_spin_splitting_coefficient_α_eV_Å": "under 0.05"}, "ground_state": {"method": "r²SCAN", "program": "dft", "energy_above_hull_meV_per_atom": 0, "magnetic_order": "none"}, "notes_on_the_results": {"notes": ["Without the coupling, neither edge is a threefold level that lies clear of the other bands, so no split-off energy is given.", "Spins at the valence edge: the band's two branches lie within 1 meV of each other. Near the zone-boundary point k = (0.5, 0.5, 0) they have no splitting that is linear in k, or one with a coefficient under 0.05 eV Å.", "Spins at the conduction edge: the band's two branches lie within 1 meV of each other. Near Γ they have no splitting that is linear in k, or one with a coefficient under 0.05 eV Å.", "The remaining notes are on the crystal's structure and ground state.", "Only estimates put some other structures of this formula higher, so one may still be lower. They rest partly on a stored DFT result in the DFT code's r²SCAN+rVV10, shifted by a fit to the scale of the DFT code's r²SCAN, and partly on structures that a learned potential relaxed, and DFT didn't."]}, "run_times": {"this_property": ["r²SCAN+SOC single point with band energies (16 atoms, 75 k-points, with a search for the band edges over many further k-points): 10 s on 16 vCPUs (AMD EPYC)."]}}